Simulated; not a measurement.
{"formula": "Nb2MoAu", "space_group": "P4/mmm", "property": "relaxed structure and formation energy", "method": {"name": "r²SCAN", "program": "our DFT code", "known_error": "On alloys and other crystals with few anions or none in our tests, it missed measured formation enthalpies by 0.05 eV per atom and volumes by 1.5% on average. Its competing phases and elements may have used any of our builds. Put on one zero, their energies agreed within 0.13 meV per atom in nine of ten, but about one magnetic run in fifty ended in another state."}, "notes": ["A learned potential took the relaxation's first steps, and DFT finished it. No distortion of lower symmetry was looked for, except any that an order of spins or orbitals brings, so the crystal may be unstable against one.", "The values with spin–orbit coupling rest on a further run, with no atom moved. All the others leave it out. In our tests on six compounds, our DFT code and VASP differed by 0.01 eV per atom on average in the coupling's effect on the formation energy.", "The hull is built from a list of measured and predicted phases of these elements, in the same method. Most of those were relaxed by a learned potential and then loosely by DFT, which in a few left the potential's cell as it was.", "In our tests the cohesive energies of 22 transition metals missed by 0.4 eV per atom on average, and a compound carries its elements' errors in proportion.", "The states at the Fermi level are averaged over about 0.1 eV.", "The formation energy is relative to bcc Nb, bcc Mo and fcc Au.", "Our list of phases has no other structure of this formula, so none was compared."], "structure": {"cell": {"a": 3.31, "c": 6.292}, "sites": [["Nb", "2g", 0, 0, 0.2332], ["Mo", "1c", 0.5, 0.5, 0], ["Au", "1d", 0.5, 0.5, 0.5]], "relaxed_in": "r²SCAN", "before_relaxation": {"source": "a calculated one from the Alexandria database", "space_group": "P4/mmm", "cell": {"a": 3.322, "c": 6.369}, "sites": [["Nb", "2g", 0, 0, 0.2325], ["Mo", "1c", 0.5, 0.5, 0], ["Au", "1d", 0.5, 0.5, 0.5]]}}, "values": {"formation_energy_eV_per_atom": -0.094, "energy_above_hull_meV_per_atom": 75, "cohesive_energy_eV_per_atom": 5.57, "band_gap_eV": 0.0, "states_at_fermi_level_per_eV_per_atom": 0.88, "unenhanced_sommerfeld_coefficient_mJ_per_K2_per_mol_of_atoms": 2.08, "density_g_per_cm3": 11.53, "volume_Å3_per_atom": 17.24, "magnetic_order": "none", "formation_energy_with_spin_orbit_eV_per_atom": -0.116, "band_gap_with_spin_orbit_eV": 0.0, "states_at_fermi_level_with_spin_orbit_per_eV_per_atom": 0.87, "dimensions_of_bonding": 3, "is_polar": false, "nearest_neighbours_Å": {"Nb–Mo": 2.76, "Nb–Au": 2.88}, "neighbours": {"Nb": "4 Mo at 2.76 Å, 4 Au at 2.88 Å and 6 Nb (1 at 2.93, 4 at 3.31 and 1 at 3.36 Å)", "Mo": "8 Nb at 2.76 Å, 2 Au at 3.15 Å and 4 Mo at 3.31 Å", "Au": "8 Nb at 2.88 Å, 2 Mo at 3.15 Å and 4 Au at 3.31 Å"}, "lowest_mixture_of_other_formulas": [{"formula": "Nb3Au2", "space_group": "I4/mmm", "share_of_atoms": 0.417, "formation_energy_eV_per_atom": -0.193, "structure_is_from": "the Materials Project"}, {"formula": "Nb4Mo5", "space_group": "P-3m1", "share_of_atoms": 0.375, "formation_energy_eV_per_atom": -0.133, "structure_is_by_analogy": true}, {"formula": "Nb2MoAu2", "space_group": "I4/mmm", "share_of_atoms": 0.208, "formation_energy_eV_per_atom": -0.184, "structure_is_from": "our own calculations"}], "energy_above_that_mixture_meV_per_atom": 75}, "notes_on_the_results": {"notes": ["No lower state came from starting with parallel or opposed spins."]}, "run_times": {"relaxation_and_ground_state": ["The learned potential PET-MAD, first guess at the structure, which DFT may not use (4 atoms): 13 s on 4 vCPUs (AMD EPYC).", "Our DFT code, r²SCAN single point, 17 runs: from 5 s (4 atoms, 486 k-points, light settings) to 31 s (8 atoms, 256 k-points, spin-polarised, light settings) on 4 vCPUs (Intel Xeon), summing to 3.6 min.", "Our DFT code, r²SCAN relaxation (4 atoms, 512 k-points, 5 steps): 10 s on 4 vCPUs (Intel Xeon).", "Our DFT code, r²SCAN relaxation (4 atoms, 3,072 k-points, 6 steps): 12 s on 16 vCPUs (Intel Xeon).", "Our DFT code, r²SCAN single point with band energies (4 atoms, 648 k-points, bands at 277 k-points): 15 s on 4 vCPUs (Intel Xeon).", "Our DFT code, r²SCAN single point with density of states (4 atoms, 2,000 k-points): 20 s on 4 vCPUs (Intel Xeon).", "Our DFT code, r²SCAN+SOC single point with density of states (4 atoms, 2,000 k-points): 23 s on 16 vCPUs (Intel Xeon).", "Together these used 28 vCPU-minutes."]}}